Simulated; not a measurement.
{"subject": "Segregation of B in place of Si to the coincidence interface of Si-terminated CoSi2(111) with β-Si3N4(0001)", "series": ["Guests in place of Si at the coincidence interface of Si-terminated CoSi2(111) with β-Si3N4(0001), in which the guest changes", "B in place of Si at the interfaces of CoSi2 (fluorite), in which the other material or the faces that meet changes"], "method": "Plane-wave PAW r²SCAN, at a cutoff of 510 eV, with no spin–orbit coupling, zero-point energy or entropy. The periodic cell has 116 sites and one guest for every 0.49 nm² of the interface, 7.5 Å from its images. Its size is fixed, and its second interface, whose atoms are held, is 15.3 Å away across the CoSi2. The learned potential PET-MAD proposed forms at the interface from 36 starts. r²SCAN relaxed 4 of those forms, mostly the likeliest to be lowest. The perfect crystal, in a cell of 96 sites, was searched likewise. Throughout, the perfect crystal included, the guest replaces one Si atom. It may prefer another sort of site, which isn't compared here. A guest beside a vacancy wasn't tried, and a large one may lie lower there. Nor was it tried on the sites of the Si3N4 or inside that, where it may lie lower. Relaxations ran to 0.015 eV/Å, looser than the program's default, on 6 k-points with a Gaussian smearing of 0.25 eV. Each energy is a single point on 42 k-points, at a smearing of 0.15 eV, with a search for lower electronic states, extrapolated to no smearing. In those the program solves a few k-points and interpolates to the rest, which isn't its default, and the search's trials take a coarser mesh. The other cells' meshes are about as dense. The other methods are such single points on r²SCAN's lowest structures, scaled to their own volume of CoSi2: PBEsol (480 eV, lengths × 0.9993) and RPBE (480 eV, lengths × 1.0144). Neighbours are an element's atoms up to 1.25 times as far as its nearest. A segregation energy is a form's energy less that of the guest's lowest form in the perfect crystal, so a negative one means that the interface binds it. Whether the guest would dissolve or precipitate isn't tested.", "known_errors": "In our tests on 6 cases at interfaces, twice the area moved the lowest segregation energy by 0.04 eV on average (8% of the mean size, and at most 0.11 eV), and the change in the work of separation by 0.07 eV on average (8% of the mean size, and at most 0.18 eV). Harder searches on other potentials found a form over 0.05 eV lower, in the bulk or at the interface, in none of 20 random cases, and on the faces in 4 of 20. None of those tests had a compound wire or SiO2. ", "lab_check": "Too few measurements could be compared to pass or fail our segregation energies at interfaces. Against the only one, a loosely measured enthalpy at Al's interface with Al₂O₃, r²SCAN bound the guest too weakly, by 57% of the measured size.", "clean_interface": {"method": "r²SCAN", "surface_cells_of_wire_and_partner": [4, 1], "angle_between_their_shortest_lattice_vectors_deg": 0.0, "wire_strain_percent": 0, "partner_principal_strains_percent": [-1.2, -1.2], "wire_thickness_A": 15.3, "partner_thickness_A": 11.9, "wire_atoms_in_a_full_layer": 12, "wire_atoms_added_at_the_interface": 0, "wires_outer_layers": [{"atoms": 12, "spacing_from_the_partners_first_layer_A": 2.38}], "pairs_across_the_interface": {"Co-N": {"shortest_A": 2.93}, "Co-Si": {"shortest_A": 2.3, "within_2.84_A": {"pairs_per_nm2": 6.1, "mean_A": 2.3}}, "Si-N": {"shortest_A": 1.77, "within_2.18_A": {"pairs_per_nm2": 8.2, "mean_A": 1.8}}, "Si-Si": {"shortest_A": 2.6, "within_2.66_A": {"pairs_per_nm2": 6.1, "mean_A": 2.6}}}, "a_layer_of_the_wire": "It has 3 planes, over which its values are means. The outermost plane is 1.64 Å from the partner's first layer.", "work_of_separation_J_m2": 3.08, "work_of_parting_one_layer_within_the_wire_J_m2": 3.13, "found_by": "learned potentials' searches over translations and the number of the wire's formula units, with the lowest forms relaxed in r²SCAN. The orientation and termination were chosen, and the interface was kept sharp."}, "doubts": ["Some of these results are doubtful; see the notes after them."], "in_the_perfect_crystal": [{"form": "in place of Si", "r²SCAN": {"site_without_the_guest": {"neighbours": "4 Co at a mean 2.30 Å and 6 Si at a mean 2.66 Å", "Voronoi_volume_A3": 13.5}, "guest_off_that_site_A": 0.49, "guest_to_neighbours_A": {"Co": [1.98, 2.11, 2.11, 2.12], "Si": [2.33, 2.33, 2.33]}, "guest_Voronoi_volume_A3": 10.9, "largest_move_of_the_host_A": 0.44, "guest_Bader_charge_e": -0.28}}], "at_the_interface": [{"form": "in place of Si, 2.3 Å from the plane", "such_places_per_nm2": 6.13, "r²SCAN": {"site_without_the_guest": {"neighbours": "4 Co at a mean 2.31 Å and 6 Si at a mean 2.65 Å", "Voronoi_volume_A3": 13.2}, "guest_off_that_site_A": 0.5, "guest_to_neighbours_A": {"Co": [2.02, 2.08, 2.13, 2.15], "Si": [2.16, 2.16, 2.23]}, "guest_Voronoi_volume_A3": 10.1, "largest_move_of_the_host_A": 0.63, "guest_Bader_charge_e": -0.54, "segregation_energy_eV": -1.03}}, {"form": "in place of Si, 1.1 Å from the plane (the tightest site)", "such_places_per_nm2": 2.04, "r²SCAN": {"site_without_the_guest": {"neighbours": "1 N at a mean 1.86 Å, 3 Co at a mean 2.24 Å and 6 Si at a mean 2.55 Å", "Voronoi_volume_A3": 11.5}, "guest_to_neighbours_A": {"N": [1.66], "Co": [2.23, 2.23, 2.23]}, "guest_Voronoi_volume_A3": 10.2, "largest_move_of_the_host_A": 0.19, "guest_Bader_charge_e": 0.26, "segregation_energy_eV": -0.94}}, {"form": "in place of Si, 0.7 Å from the plane", "such_places_per_nm2": 6.13, "r²SCAN": {"site_without_the_guest": {"neighbours": "1 N at a mean 1.77 Å and 3 Co at a mean 2.32 Å", "Voronoi_volume_A3": 13.2}, "guest_off_that_site_A": 0.32, "guest_to_neighbours_A": {"N": [1.49], "Co": [2.05, 2.21, 2.46]}, "guest_Voronoi_volume_A3": 11.2, "largest_move_of_the_host_A": 0.33, "guest_Bader_charge_e": 0.67, "segregation_energy_eV": -0.49}}, {"form": "in place of Si, 1.6 Å from the plane (the roomiest site)", "such_places_per_nm2": 2.04, "r²SCAN": {"site_without_the_guest": {"neighbours": "4 Co at a mean 2.31 Å and 6 Si at a mean 2.66 Å", "Voronoi_volume_A3": 13.6}, "guest_off_that_site_A": 0.61, "guest_to_neighbours_A": {"Co": [2.11, 2.11, 2.11], "Si": [2.31, 2.31, 2.32]}, "guest_Voronoi_volume_A3": 12.9, "largest_move_of_the_host_A": 0.1, "guest_Bader_charge_e": -0.36, "segregation_energy_eV": -0.16}}], "lowest_form": {"segregation_energy_eV": {"r²SCAN": -1.03, "PBEsol": -0.96, "RPBE": -0.87}, "agreement": "The methods agree on the sign. In r²SCAN, PBEsol and RPBE the interface binds the guest. They span 0.16 eV, or 16% of the largest."}, "cohesion": {"method": "The cell is parted between its two materials by 13 Å of vacuum, with a dipole correction, and relaxed. The change in the work of separation is the guest's energy on the faces less that in its lowest form at the interface (Rice and Wang's measure), so a positive one strengthens it and a negative one embrittles it. This is ideal brittle parting, with no plasticity, and it matters only as far as the guest gathers there. r²SCAN relaxed 4 of the potential's forms on the faces. The two materials stay joined at the cell's second interface.", "lab_check": "This sort missed its lab check, of the sign of a guest's effect on adhesion. With the guest in the lowest form that counted on either face, r²SCAN (in some cases r²SCAN+rVV10) had the right sign in 12 of 13 cases where it lowers a measured adhesion, and in 6 of 11 where it raises one (3 of 11 before we found values on oxides' faces unsound, and stopped counting them). With the guest kept on the wire's face those were 9 of 13 and 9 of 11. Most of the measurements are loose, and a bare face can be far more reactive than a real one.", "doubts": ["Some of these results are doubtful; see the notes after them."], "with_the_guest_on_the_face_of_the_wire": {"form": "in place of Si, 3.3 Å beneath the outermost plane of the face of CoSi2", "r²SCAN": {"site_without_the_guest": {"neighbours": "4 Co at a mean 2.30 Å and 6 Si at a mean 2.66 Å", "Voronoi_volume_A3": 13.5}, "guest_off_that_site_A": 0.52, "guest_to_neighbours_A": {"Co": [2.0, 2.01, 2.18, 2.18], "Si": [2.28, 2.29, 2.34]}, "guest_Voronoi_volume_A3": 10.8, "largest_move_of_the_host_A": 0.84, "guest_Bader_charge_e": -0.3, "change_in_work_function_eV": -0.23, "segregation_energy_eV": -0.6}, "change_in_work_of_separation_eV_per_guest": {"r²SCAN": 0.43, "PBEsol": 0.42, "RPBE": 0.38}, "at_this_coverage": {"r²SCAN": {"J_m2": 0.14, "percent_of_the_clean_work": 4.6}}, "agreement": "The methods agree on the sign. In r²SCAN, PBEsol and RPBE it raises the work of this parting, which may not be the easiest. They span 0.05 eV, or 12% of the largest."}, "with_the_guest_on_the_face_of_the_other_material": "No form there counted, so there's no value, though that parting may be the easier one.", "notes_on_the_results": {"doubts": ["So its faces are metastable, and the value of a guest that disturbs them is unsure by up to about 0.8 eV."]}}, "structure": {"about": "The lowest form at the interface, relaxed in r²SCAN, in Å, from the guest outwards. The interface is normal to z.", "cell": [[7.517, 0.0, 0.0], [-3.759, 6.51, 0.0], [3.759, -2.17, 27.273]], "atoms": "B 0.00 0.00 0.00; Co -1.95 -0.43 0.28; Co 1.76 -0.88 0.68; Co -0.70 1.93 0.55; Co -0.60 0.34 -2.04; Si 1.40 1.31 0.98; Si -0.32 -1.68 1.33; Si 1.35 -0.77 -1.60; Si -0.60 2.58 -1.71; N -0.04 -1.13 3.00; Si -2.53 -0.76 -1.83; Si 1.39 -3.00 -0.08; Si 1.55 -0.48 2.89; Si -2.66 1.41 1.43; Si 3.39 0.40 -0.19; N 1.36 1.32 2.87; Si -0.28 2.05 2.87; Si 1.25 1.41 -3.14; Si -0.57 -1.81 -3.16; Co 1.30 -2.90 -2.43; Co 3.16 0.37 -2.46; Si 3.37 -2.17 1.34; Si -2.44 1.44 -3.19; Si -0.58 0.33 -4.62; N -3.34 1.34 3.04; Si -0.85 -1.55 4.44; N -1.00 1.56 4.40; Si 3.15 -1.81 -3.26; N 2.34 -0.85 4.41; N -2.40 -0.85 4.42; Co -4.38 2.70 0.64; Si -2.56 0.84 4.46; Si -4.35 2.54 -1.69; N 3.71 -2.76 2.97; N -1.02 -3.25 4.41; Co 1.27 1.40 -5.46; Co -0.57 -1.81 -5.46; Si 5.10 -2.79 -0.17; N -0.02 -1.08 5.89; Si -4.69 2.39 2.89; Si 3.74 -1.85 4.42; Si 1.55 -0.38 5.87; N 1.36 1.33 5.86; Co -2.44 1.40 -5.48; Si -0.21 2.01 5.88; Co 5.01 -2.90 -2.44; Si -2.45 3.58 -4.75; Si -4.34 0.33 -4.76; Si 1.31 -0.76 -6.29; Co 3.19 -1.85 -5.54; Si -0.58 2.48 -6.30; Si -2.45 -0.76 -6.29; Si 2.74 2.35 5.88; N -3.38 1.35 5.90; N 3.72 -2.78 5.89; Si -0.83 -1.51 7.36; N -1.03 1.57 7.35; N 2.34 -0.85 7.34; N -2.40 -0.83 7.36; Si -2.60 0.87 7.37; Si -4.34 2.50 -6.25; Si -0.54 -1.83 -7.78; Si 1.31 1.39 -7.79; N -1.00 -3.23 7.34; Si -2.46 1.39 -7.79; Si 3.74 -1.86 7.36; Si -6.22 3.58 -4.74; Si 3.22 -1.89 -7.83; Co 1.37 -0.77 -8.60; N -0.02 -1.06 8.83; Si 1.55 -0.36 8.81; Co -0.58 2.42 -8.61; Co -2.43 -0.78 -8.60; N 1.36 1.34 8.81; Si -0.22 2.02 8.81; Si -0.54 0.24 -9.37; Si 2.73 2.37 8.81; N -3.39 1.36 8.84; Co -4.35 2.51 -8.57; N 3.72 -2.77 8.83; Si -2.44 3.55 -9.28; Si -4.27 0.34 -9.37; Si -0.84 -1.51 10.30; N -1.03 1.60 10.28; N 2.33 -0.84 10.28; Si -2.59 0.88 10.31; Si 1.52 -0.81 -10.87; Si 3.73 -1.83 10.30; Si -0.61 2.29 -10.87; Si -2.41 -0.81 -10.97; N 5.11 -0.82 10.31; Co -0.41 0.03 -11.72; Si -6.24 3.57 -9.37; N -0.05 -1.05 11.78; Si 1.50 -0.34 11.73; N 1.35 1.36 11.73; Si -0.20 2.07 11.73; Si -4.38 2.59 -10.87; Si 1.35 1.36 -12.12; Co -2.41 3.53 -11.55; N -3.38 1.35 11.78; Co -4.14 0.49 -11.72; N 6.52 -3.22 10.28; N 3.72 -2.74 11.78; Si -0.63 -2.07 -12.48; Si -2.21 1.36 -12.48; Si 3.13 -1.73 -12.48; N -0.99 1.64 13.17; N 2.27 -0.81 13.17; Si -0.76 -1.58 13.29; Si -2.57 1.00 13.29; Co -6.44 3.54 -11.72; Si 3.62 -1.86 13.29; Si 6.49 -4.17 11.73; N 5.11 -0.81 13.29; N 6.52 -3.27 13.17"}, "notes_on_the_results": {"doubts": ["This cell is only 7.5 Å wide, so its energies depend on the coverage. "]}, "run_times": ["relaxations with the learned potential PET-MAD, which propose the guest's sites, 3 runs (96 to 116 atoms): 112 to 318 s each on 16 vCPUs (AMD EPYC).", "r²SCAN relaxation, 17 runs (96 to 116 atoms): 70 to 729 s each on 8 vCPUs (AMD EPYC, AMD EPYC 9755, Intel Xeon).", "r²SCAN single point, with a search for lower electronic states, in the DFT code, 7 runs (96 to 116 atoms): 477 to 2,451 s each on 8 vCPUs (AMD EPYC, AMD EPYC 9755, Intel Xeon).", "PBEsol stresses of the perfect crystal, for its lattice, in the DFT code (3 atoms): 6 s on 16 vCPUs (AMD EPYC).", "PBEsol single point, with a search for lower electronic states, in the DFT code, 6 runs (96 to 116 atoms): 217 to 805 s each on 8 vCPUs (AMD EPYC, Intel Xeon).", "RPBE stresses of the perfect crystal, for its lattice, in the DFT code (3 atoms): 6 s on 16 vCPUs (AMD EPYC).", "RPBE single point, with a search for lower electronic states, in the DFT code, 6 runs (96 to 116 atoms): 196 to 1,116 s each on 8 vCPUs (AMD EPYC, Intel Xeon).", "r²SCAN single point, with a search for lower electronic states, in the DFT code (116 atoms): 40 s on one H200.", "r²SCAN single point, with a search for lower electronic states, in the DFT code, 3 runs (116 atoms): 549 to 935 s each on 16 vCPUs (Intel Xeon).", "PBEsol single point, with a search for lower electronic states, in the DFT code (116 atoms): 23 s on one H200.", "RPBE single point, with a search for lower electronic states, in the DFT code (116 atoms): 22 s on one H200."]}